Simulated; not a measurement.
{"formula": "BaAlNbO5", "space_group": "C2/c", "property": "point defect", "of": {"defect": "O vacancy", "site": ["O", "8f", 0.204, 0.4281, 0.8987]}, "method": {"name": "HSE06 supercell at one k-point, with the atoms held where r²SCAN left them after a search in PBEsol, and corrected for its size", "program": "VASP 6.6.1, with our DFT code for the band gap and the permittivities, and pydefect 0.10.1 for the correction", "known_error": "Seven anion vacancies' levels were 0.5 eV from measured ones on average."}, "notes": ["Only the nearest neighbours are listed, so longer bonds may be left out.", "In such a compound of Nb, HSE06's gap may be too wide as well as too narrow, and the levels' depths err with it.", "The remaining notes are on the crystal's structure and ground state.", "In a wide-gap oxide of Ti, V, Nb, Ta, Mo or W, the gap in r²SCAN is typically 0 to 15% below the measured edge of absorption, by our tests."], "caution": "Some of these results are doubtful; see the notes after them.", "structure": {"cell": {"a": 7.042, "b": 9.358, "c": 7.524, "beta": 114.39}, "sites": [["Ba", "4e", 0, 0.3321, 0.25], ["Al", "4e", 0, 0.6898, 0.25], ["Nb", "4a", 0, 0, 0], ["O", "4e", 0, 0.0556, 0.25], ["O", "8f", 0.0856, 0.1989, 0.605], ["O", "8f", 0.204, 0.4281, 0.8987]], "relaxed_in": "r²SCAN", "starting_structure": "a guess, made by putting other elements into a known structure and scaling its cell"}, "values": {"host_band_gap_eV": 4.48, "stable_charges": [2, 1, 0], "further_charges_may_be_stable": true, "transition_levels": [{"charges": "+2/+1", "above_valence_band_eV": 3.98, "below_conduction_band_eV": 0.5}, {"charges": "+1/0", "above_valence_band_eV": null, "below_conduction_band_eV": null}]}, "ground_state": {"method": "r²SCAN", "program": "our DFT code", "energy_above_hull_meV_per_atom": 56, "magnetic_order": "none"}, "notes_on_the_results": {"notes": ["Charges from +2 to 0 were calculated, in a supercell of 80 atoms whose images lie 10.6 Å apart. There, at one mean-value k-point, away from Γ, VASP relaxed ten defect structures with PBEsol, and then, with r²SCAN, the best at each charge that the defect held. A relaxation stops, often at its first step in the second functional, once it is predicted to gain under 4 meV more in the first or 8 meV in the second, and that gain is counted. One that runs out of steps may have up to 50 meV left. The size correction (after Kumagai and Oba) uses a static permittivity of 13 to 146 by axis. Of three sites it is on the one that is lowest at a charge of +2, by 0.89 and 1.41 eV in PBEsol. Its other charges were started only there, and on another site its levels may differ.", "VASP then ran HSE06 on two of the defect's structures and on the perfect cell, with the atoms held. Those are the states that were stable in r²SCAN or might become so, and the hybrid hasn't tested any other charge. The valence-band top is the perfect cell's highest level, moved by r²SCAN's step from its k-point to the true top, and the gap of 4.5 eV is HSE06's by our DFT code.", "As the Fermi level rises through the gap, the defect's charge goes from +2 to +1, then 0. (+2/+1) lies 3.98 eV above the valence-band top and 0.50 eV below the conduction-band bottom. (+1/0) isn't settled: at a charge of 0, a further electron may well be held like the one before it, but this method can't show by how much. It isn't known whether the defect can turn negative.", "Counting from the valence-band top, the study from r²SCAN's energies, in the same gap, has (+2/+1) at 3.71 eV; (+1/0) not settled. That study's energy at a charge of +1 isn't plain r²SCAN's, whose self-interaction tends to spread a carrier. The trapped electron's energy is taken from its orbital, as calculated in the same structure without that carrier.", "At a charge of +2, one Al atom nearby moves 1.1 Å away from the site, and then has 4 O at 1.76 to 1.81 Å. At a charge of +1, with one unpaired electron and 82% of the atoms' spin on one Nb, one Al atom nearby moves 1.1 Å away from the site, and then has 4 O at 1.76 to 1.81 Å.", "With self-interaction taken out, the study in r²SCAN traps an electron 0.77 eV from the conduction-band bottom, at a charge of +1. Methods can differ by half an eV or more on such a carrier, even on one structure."]}, "run_times": {"this_property": ["Our DFT code, r²SCAN single point (16 atoms, 45 k-points): 12 s on 4 vCPUs (Intel Xeon).", "Our DFT code, HSE06 single point with band energies (16 atoms, 24 k-points, bands at 5 k-points): 64 s on 16 vCPUs (Intel Xeon).", "Our DFT code, r²SCAN single point with band energies (16 atoms, 84 k-points, bands at 4 k-points): 24 s on 4 vCPUs (Intel Xeon).", "Our DFT code, r²SCAN DFPT Γ-point phonons, permittivity and Born charges with their ground state (16 atoms, 45 k-points, further k-points of its own for the field's response): 67 s on 16 vCPUs (Intel Xeon).", "Our DFT code, r²SCAN DFPT Γ-point phonons with their ground state (16 atoms, 160 k-points): 63 s on 16 vCPUs (Intel Xeon).", "pydefect, finite-size charge corrections, 13 runs: 2 to 9 s each on 4 vCPUs, summing to 47 s.", "Its runs, timed or not, include those on the perfect crystal, and the semilocal search for the defect's structures."]}}